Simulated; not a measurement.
{"formula": "Mg2Zn2Ga", "space_group": "Immm", "property": "Bader charges", "method": {"name": "r²SCAN, with Bader's analysis of the density", "program": "our DFT code", "known_error": "In our tests on over 100 crystals, our DFT code's and VASP's mean charges of an element differed by 0.01 e in the median, and by about 0.3 e at most, in perchlorates, where our DFT code's match a calculation with all the electrons."}, "notes": ["A Bader charge is not an oxidation state: in a salt it's usually smaller, and in an alloy it also counts how the atoms share the space.", "Our own script averages the atoms' charges, and gives any maximum of the density on a bond between two like atoms of a non-metal or metalloid to those atoms.", "Electrons between the atoms, as in an electride, count as an atom's unless the density has a maximum there."], "values": {"mean_charges_e": {"Mg": 1.51, "Zn": -1.07, "Ga": -0.9}, "mean_basin_volumes_Å3": {"Mg": 7.5, "Zn": 24.7, "Ga": 25.2}}, "structure": {"cell": {"a": 4.176, "b": 5.11, "c": 8.387}, "sites": [["Mg", "4i", 0, 0, 0.3024], ["Zn", "4g", 0, 0.2645, 0], ["Ga", "2b", 0, 0.5, 0.5]], "relaxed_in": "r²SCAN", "starting_structure": "a calculated one from the Alexandria database"}, "ground_state": {"method": "r²SCAN", "program": "our DFT code", "energy_above_hull_meV_per_atom": 63, "magnetic_order": "none"}, "run_times": {"this_property": ["Our DFT code, r²SCAN single point with Bader charges (5 atoms, 960 k-points): 18 s on 4 vCPUs (AMD EPYC)."]}}